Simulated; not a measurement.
{"formula": "K3Hg2", "space_group": "Immm", "property": "optical response and colour of a metal", "method": {"name": "r²SCAN", "program": "dft", "known_error": "In our tests on 21 metals, its reflectance near 633 nm missed the measured one by 4 percentage points in the median, but by 19 to 28 in copper, TiN and AuAl₂, and in an earlier test by 38 in VN."}, "notes": ["The spectrum is that of independent particles, without local fields or spin–orbit coupling. The free electrons' damping isn't calculated, but taken as 0.1 eV. The transitions between bands are smeared by 0.1 eV, and their lifetimes, which would smooth peaks and dips, are left out.", "A reflectance is a flat surface's at normal incidence, and the colour is that of its mirror reflection in daylight. They and ε are means over polarisations. The film is free-standing and has that mean ε, and the sunlight is AM1.5G. The sphere is far smaller than the wavelength, and a value for a range is a mean over photon energy.", "The lowest plasmon is taken as the first energy at which ε₁ rises through zero with an ε₂ under 2, or under 5 if that zero is sharp. The strongest peak of energy loss can lie far higher."], "caution": "The crystal's structure or ground state is in some doubt; see the notes after the results.", "values": {"unscreened_plasma_energy_of_free_electrons_eV": 3.21, "least_unscreened_plasma_energy_over_polarisations_eV": 2.28, "polarisation_of_plasmon_and_onset": "along b", "lowest_plasmon_eV": 2.95, "interband_onset_eV": null, "width_of_clear_window_above_plasmon_eV": 0.43, "reflectance_percent": {"450 nm": 42, "550 nm": 68, "633 nm": 79, "650 nm": 79}, "permittivity_at_633_nm": {"ε1": -5.6, "ε2": 2.0}, "interband_ε2": {"0.5 eV": 25, "0.75 eV": 23, "1 eV": 15, "1.25 eV": 14, "1.5 eV": 9.3, "2 eV": 1.7, "3 eV": 0.99, "5 eV": 2.0}, "plasmonic_quality_−ε1/ε2_at_633_nm": 2.8, "colour_CIELAB": {"L*": 86, "a*": 0, "b*": 27, "C*": 27}, "sunlight_absorbed_by_an_opaque_piece_percent": 36, "daylight_through_a_10_nm_film_percent": 82, "width_of_hyperbolic_range_eV": 0.0, "absorption_of_a_small_sphere_in_water_um2_per_um3": {"400 to 700 nm": 65, "700 to 1350 nm": 9.0}, "mean_interband_ε2_from_800_to_2500_nm": 17}, "structure": {"cell": {"a": 5.379, "b": 7.58, "c": 10.286}, "sites": [["K", "2a", 0, 0, 0], ["K", "4j", 0.5, 0, 0.2928], ["Hg", "4h", 0, 0.1904, 0.5]], "relaxed_in": "r²SCAN", "starting_structure": "a calculated one from the Alexandria database"}, "ground_state": {"method": "r²SCAN", "program": "dft", "energy_above_hull_meV_per_atom": 20, "magnetic_order": "none"}, "notes_on_the_results": {"notes": ["The free electrons' plasma energy is 3.21 eV (3.1 along a, 4.0 along b and 2.3 along c). The plasmon is given for light polarised along b, where the crystal conducts best. With the transitions between bands, the lowest plasmon lies at 2.95 eV, where that polarisation's ε₁ rises through zero and ε₂, with the free electrons' part, is 0.31. By axis, the lowest plasmons are: 2.74 eV along a, 2.95 eV along b and 3.28 eV (a zero at 0.85 eV is too damped) along c.", "Up to 8 eV, the mean ε₂ of the transitions between bands has a local peak of 3.0 at 4.4 eV. For light polarised along b, the ε₂ of the transitions between bands is already over 1 at 0.3 eV, the lowest energy that is looked at, so no onset is given. But it falls under 1 higher up. Counting only energies below 5 eV, it stays there longest from 2.18 eV, and that stretch ends at 3.38 eV. It stays under 1 from the plasmon up to 3.38 eV, which is a clear window of 0.43 eV.", "At 633 nm, depending on the polarisation, it reflects 76% along a, 82% along b and 77% along c, a contrast of 6 points.", "Between 0.5 and 5 eV, a small sphere of it in water absorbs with its most prominent peak at 2.36 eV, where its cross-section for each volume is 165 μm² per μm³ and ε is −3.4 + 0.67i for the polarisation that absorbs most. The sphere's plasmon needs ε₁ near −3.5 and a small ε₂.", "From 3.82 eV to 6.56 eV, ε₁ is negative for one polarisation and positive for another, and that is the widest of several such stretches. But to count as hyperbolic it has to be larger in size than ε₂ in both, and no such range is 0.05 eV wide. Within that stretch it comes nearest at 5.60 eV, where ε is 1.3 + 1.8i along a, −1.3 + 1.6i along b and 0.63 + 2.0i along c.", "The remaining notes are on the crystal's structure and ground state.", "Learned potentials relaxed some other structures of this formula and put them higher, and DFT didn't calculate them, so one may still be lower."]}, "run_times": {"this_property": ["r²SCAN single point with independent-particle optics (5 atoms, 288 k-points, 144-point k-mesh for the optics, 90 bands, k·p interpolation between the k-points): 29 s on 4 vCPUs (AMD EPYC)."]}}